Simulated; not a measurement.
{"formula": "Li3AlN2", "space_group": "Ia-3", "property": "point defect", "of": {"defect": "O on N's site", "site": ["N", "8a", 0, 0, 0]}, "method": {"name": "HSE06 supercell at one k-point, with the atoms held where r²SCAN left them after a search in PBEsol, and corrected for its size", "program": "VASP 6.6.1, with our DFT code for the band gap and the permittivities, and pydefect 0.10.1 for the correction"}, "notes": ["Charges from +1 to −1 were calculated, in a supercell of 96 atoms whose images lie 9.4 Å apart. There, at one mean-value k-point, away from Γ, VASP relaxed twelve defect structures with PBEsol, and then, with r²SCAN, the best at each charge that the defect held. A relaxation stops, often at its first step in the second functional, once it is predicted to gain under 4 meV more in the first or 8 meV in the second, and that gain is counted. One that runs out of steps may have up to 50 meV left. The size correction (after Kumagai and Oba) uses a static permittivity of 9.0. Of two sites it is on the one that is lowest at a charge of +1, by 0.02 eV in PBEsol. Its other charges were started only there, and on another site its levels may differ.", "Only the nearest neighbours are listed, so longer bonds may be left out.", "The remaining notes are on the crystal's structure and ground state.", "The gap in r²SCAN is typically 20 to 30% too narrow, by our tests."], "caution": "Some of these results are doubtful; see the notes after them.", "structure": {"cell": {"a": 9.425}, "sites": [["Li", "48e", 0.1112, 0.1515, 0.3757], ["Al", "16c", 0.1154, 0.1154, 0.1154], ["N", "8a", 0, 0, 0], ["N", "24d", 0.217, 0, 0.25]], "relaxed_in": "r²SCAN", "starting_structure": "a measured one from the Crystallography Open Database"}, "values": {"host_band_gap_eV": 4.15, "stable_charges": [1, 0], "further_charges_may_be_stable": true, "transition_levels": [{"charges": "+1/0", "above_valence_band_eV": 4.08, "below_conduction_band_eV": 0.07, "kind": "shallow donor"}]}, "ground_state": {"method": "r²SCAN", "program": "our DFT code", "energy_above_hull_meV_per_atom": 0, "magnetic_order": "none"}, "notes_on_the_results": {"notes": ["VASP then ran HSE06 on two of the defect's structures and on the perfect cell, with the atoms held. Those are the states that were stable in r²SCAN or might become so, and the hybrid hasn't tested any other charge. The valence-band top is the perfect cell's highest level, moved by r²SCAN's step from its k-point to the true top, and the gap of 4.1 eV is HSE06's by our DFT code.", "As the Fermi level rises through the gap, the defect's charge goes from +1 to 0. (+1/0) is shallow: no deeper state of its electron was found, and a hydrogen-like model with a calculated band mass of 0.43 free-electron masses binds it by roughly 0.072 eV. No negative state was found to be stable in the gap.", "Counting from the valence-band top, the study from r²SCAN's energies, in the same gap, has (+1/0) shallow, about 0.072 eV from the conduction-band bottom by a hydrogen-like model.", "At a charge of +1, it has 2 Al at 1.93 Å and 6 Li at 2.18 Å, where N had 2 Al at 1.88 Å and 6 Li at 2.12 Å.", "In HSE06 some of the charge is in a band at a charge of 0, so that state is left out.", "At a charge of −1 the extra electrons spread widely from each of the search's usual starting structures that settled in PBEsol, whose conduction band lies too low. So four distorted starting structures were relaxed again at a k-point where that band lies 1.35 eV higher. The lowest structure that kept those electrons localised was relaxed in r²SCAN at the usual k-point, but gave no such state there. A DX centre isn't ruled out.", "These further numbers aren't settled. A state at a charge of 0 isn't counted, since some of the charge is in a band. If it is counted, then by HSE06's own states, at +1 and 0, (+1/0) lies 0.18 eV inside the conduction band. The energy of so spread an electron depends on the cell. At its one k-point, the perfect crystal's lowest empty level lies 0.71 eV above the conduction-band bottom, and the electron gains up to 0.16 eV by exchange with itself.", "A shallow level's depth isn't the hybrid's own, since the model takes its mass and permittivity from the study in r²SCAN. HSE06 often makes so wide a gap too narrow, by a few tenths of an eV or, in the widest, by over 2 eV, so levels may lie further from one edge or both than is given, and one just inside the true gap may be missed."], "on_the_method": {"known_error": "Twenty donors' levels were 0.13 eV from measured ones on average, but the eight deeper than 0.1 eV were 0.3 off and the worst 1.2."}}, "run_times": {"this_property": ["Our DFT code, r²SCAN single point (48 atoms, 3×3×3 k-mesh): 11 s on 4 vCPUs (Intel Xeon Platinum 8488C).", "Our DFT code, HSE06 single point with band energies (48 atoms, 3×3×3 k-mesh, bands at 2 k-points): 88 s on 16 vCPUs (Intel Xeon).", "Our DFT code, r²SCAN single point with band energies (48 atoms, 4×4×4 k-mesh, bands at 4 k-points): 7 s on 16 vCPUs (Intel Xeon).", "Our DFT code, r²SCAN DFPT Γ-point phonons, permittivity and Born charges with their ground state (48 atoms, 3×3×3 k-mesh, further k-points of its own for the field's response): 2.5 min on 4 vCPUs (Intel Xeon 6975P-C).", "pydefect, finite-size charge corrections, 13 runs: 1 to 3 s each on 4 vCPUs (AMD EPYC), summing to 26 s.", "Its runs, timed or not, include those on the perfect crystal, and the semilocal search for the defect's structures."]}}